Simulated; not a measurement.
{"formula": "PdPt14Cu", "space_group": "Amm2", "property": "Bader charges", "method": {"name": "r²SCAN, with Bader's analysis of the density", "program": "our DFT code", "known_error": "In our tests on over 100 crystals, our DFT code's and VASP's mean charges of an element differed by 0.01 e in the median, and by about 0.3 e at most, in perchlorates, where our DFT code's match a calculation with all the electrons."}, "notes": ["Sites are numbered by element in the order of the structure's list, and are given only where an element's atoms differ by 0.05 e or more.", "A Bader charge is not an oxidation state: in a salt it's usually smaller, and in an alloy it also counts how the atoms share the space.", "Our own script averages the atoms' charges, and gives any maximum of the density on a bond between two like atoms of a non-metal or metalloid to those atoms.", "Electrons between the atoms, as in an electride, count as an atom's unless the density has a maximum there.", "The values leave out spin–orbit coupling."], "values": {"mean_charges_e": {"Pd": 0.12, "Pt": -0.04, "Cu": 0.47}, "charges_of_unlike_sites_e": {"Pt1": 0.0, "Pt2": 0.0, "Pt3": -0.04, "Pt4": -0.02, "Pt5": -0.11, "Pt6": -0.02, "Pt7": -0.05}, "mean_basin_volumes_Å3": {"Pd": 13.9, "Pt": 15.5, "Cu": 10.3}}, "structure": {"cell": {"a": 9.224, "b": 5.492, "c": 9.538}, "sites": [["Pd", "2a", 0, 0, 0], ["Pt", "2b", 0.5, 0, 0.1738], ["Pt", "2b", 0.5, 0, 0.6731], ["Pt", "4c", 0.2434, 0, 0.3391], ["Pt", "4c", 0.2488, 0, 0.8378], ["Pt", "4d", 0, 0.2488, 0.75], ["Pt", "4e", 0.5, 0.2495, 0.4238], ["Pt", "8f", 0.2453, 0.2485, 0.5874], ["Cu", "2a", 0, 0, 0.5012]], "relaxed_in": "r²SCAN", "starting_structure": "a calculated one from the Alexandria database"}, "ground_state": {"method": "r²SCAN", "program": "our DFT code", "energy_above_hull_meV_per_atom": 40, "magnetic_order": "none"}, "run_times": {"this_property": ["Our DFT code, r²SCAN single point with Bader charges (16 atoms, 1,008 k-points): 2.2 min on 16 vCPUs (Intel Xeon)."]}}